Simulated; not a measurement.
{"material": "amorphous SiO₂/largely crystalline HfO₂ with an oxide layer of 75% Ti and 25% Dy", "family": "dipole layers between amorphous silica and largely crystalline hafnia", "design": {"dopant": "Dy", "codopant": "Ti", "share": 75}, "added_cations_1e14_per_cm2": {"Dy": 1.81, "Ti": 5.44}, "method": "Learned potentials made this structure. NEP89 quenched the two films, and PET-MAD relaxed them, and then, with every mass set to 25 u, melted the middle of the stack at 5000 K, held it at 3200 K for 4.5 ps, cooled it to 1400 K in 9 ps and then to 100 K, and relaxed it. r²SCAN in our DFT code at 500 eV (PAW, Γ point, dipole correction) then relaxed it for up to 12 steps, towards 0.12 eV/Å. Atoms tagged 0 stayed where the potentials put them, and those tagged 2 moved as one body. The undoped stacks' and crystalline oxides' values were calculated beforehand in our DFT code, with the same PAW files. A threshold shift is the vacuum step of a blank, which is the same stack with a layer of HfO₂, less this stack's. The learned potential is poor for open 4f shells, so it melted Y in place of Dy, and only the DFT relaxation tells the two apart. There Dy is trivalent, with its 4f electrons held in the core, so their levels are left out of the gap.", "check_against_measurements": "This method missed its check: for six elements, differences between mean shifts were 0.32 V off, where 0.25 was allowed and predicting no change gives 0.44. That supports a large change's direction, and not its size. The other quantities are unchecked. Measured with Dy alone, in other stacks: about −0.25 V from a 1 nm cap, of which an unknown share reached the interface (Van Elshocht et al., Journal of Vacuum Science and Technology B 27, 209, 2009). Measured with Ti alone, in other stacks: about +0.25 V for 1 nm of its oxide (Maeng et al., Applied Physics Letters 96, 082905, 2010).", "limits": "There is no silicon channel, gate metal or fixed charge, and the layer was put at the interface by hand. The potentials have no explicit long-range electrostatics. PET-MAD's energies favour large dipoles more than r²SCAN's do, so it probably exaggerates differences between layers. The slab's free faces can set its gap. The melt's height is fixed by an assumed volume for each oxide, which the added thickness mostly repeats.", "note": "This is one small glass. Its step scatters from glass to glass by 0.6 to 1.2 V, depending on the layer, so only the mean of many is a prediction. A state's shares are as our DFT code divides it among the atoms, and another division would give other shares.", "caution": "Some of these results are doubtful; see the notes after them.", "zero_of_the_shifts": "The blank only adds HfO₂ to HfO₂, which should shift nothing, yet its vacuum step lies 0.26 ± 0.05 V from that of the stack with no layer, for an unknown cause. So the zero of these shifts is unsure by about that much, and those from the blank were mostly more negative than the measured ones. This layer's mean shift is negative from the blank and positive from the stack with no layer, so the calculation doesn't show which way it moves a threshold.", "threshold_shift_of_all_cells_V": {"mean": -0.011, "standard_error": 0.064, "cells": 127, "mean_from_the_stack_with_no_layer": 0.257}, "r2SCAN": {"vacuum_step_hafnia_less_silica_eV": -1.484, "slab_gap_eV": 3.324, "highest_filled_state_shares": {"O": 0.93, "Si": 0.0, "Hf": 0.06, "Ti": 0.01, "Dy": 0.0}, "lowest_empty_state_shares": {"O": 0.22, "Si": 0.0, "Hf": 0.03, "Ti": 0.74, "Dy": 0.01}, "threshold_shift_V": -0.338, "largest_force_left_eV_per_angstrom": 0.113, "dopants": {"Dy": {"effective_coordination_number": 6.74, "oxygen_bond_angstrom": 2.321, "share_of_its_oxygens_on_Si": 0.21, "share_of_its_oxygens_on_Hf": 0.79}, "Ti": {"effective_coordination_number": 4.34, "oxygen_bond_angstrom": 1.865, "share_of_its_oxygens_on_Si": 0.23, "share_of_its_oxygens_on_Hf": 0.73}}, "Si_O_Si_bridges": 44, "oxygens_on_one_Si": 8, "O_O_bonds": 0}, "structure_from_the_learned_potentials": {"cell_angstrom": [10.5, 10.5, 29.0], "elements": "O O Si O O O O O O Si Si Si Si O O Si O Si O O O Si Si O O Si O O Si O O O O Si O Si Si O O Si O O O O O O O O Si O O O Si O O O O Si Si Si Si O Si Si O O O O O Si O O Hf O O Hf O Hf Hf O O O Hf Hf O O Hf O Hf O Hf O O O Hf O Hf O O O O O Hf O O O O O O O O O O O O O O O O Hf O O Hf Hf O O O Hf O O Hf Hf O O O Hf O O Hf Hf O Hf Hf Hf O Ti Ti Ti Ti O O O O O O O Ti Dy Dy O O O O O O Ti O", "tags": "11001001010010001110111011101010100111100110100101100101011000010011101021212121212121112222221211111221222211121111211111121122221122221221212211111111111111111111111", "positions_angstrom": [[1.298, 1.78, 13.348], [4.447, 8.199, 9.968], [0.344, 5.976, 6.213], [9.718, 9.804, 5.402], [7.02, 2.95, 10.031], [4.152, 6.838, 7.9], [7.251, 0.693, 5.286], [0.534, 4.735, 15.497], [0.529, 8.757, 7.52], [7.224, 0.325, 11.325], [0.458, 9.596, 8.892], [3.5, 6.407, 6.473], [5.402, 5.061, 11.837], [6.832, 5.11, 6.763], [0.654, 3.058, 7.945], [5.507, 4.121, 6.632], [6.898, 10.492, 9.76], [9.272, 8.641, 11.252], [9.045, 7.025, 11.383], [6.113, 8.684, 7.906], [8.296, 1.513, 11.68], [6.213, 4.145, 9.307], [8.358, 5.746, 12.119], [4.323, 5.068, 6.016], [0.141, 9.017, 12.061], [1.648, 9.133, 11.469], [4.919, 1.763, 14.356], [5.189, 3.599, 8.14], [0.537, 2.096, 9.256], [5.562, 2.706, 5.76], [6.763, 5.912, 11.97], [8.28, 10.356, 7.489], [8.357, 7.053, 16.358], [6.818, 10.139, 8.172], [4.544, 0.043, 5.37], [2.121, 1.575, 11.998], [5.034, 2.12, 12.762], [5.897, 0.9, 12.087], [9.591, 9.134, 9.717], [5.759, 1.071, 5.923], [3.595, 9.379, 7.52], [4.254, 6.157, 12.1], [7.454, 5.271, 9.072], [9.48, 6.137, 7.143], [3.599, 2.23, 12.056], [8.721, 3.647, 7.493], [3.735, 7.748, 5.511], [1.66, 9.155, 9.848], [0.486, 8.895, 5.886], [1.534, 2.089, 10.534], [5.163, 8.871, 17.908], [1.92, 6.02, 6.691], [4.563, 8.34, 8.324], [9.61, 2.533, 9.808], [1.916, 9.595, 5.441], [5.123, 4.745, 10.294], [0.292, 7.362, 5.317], [4.114, 7.681, 11.491], [8.443, 2.877, 10.824], [8.717, 0.44, 6.018], [3.476, 9.358, 5.892], [0.119, 4.393, 5.734], [10.071, 3.192, 6.728], [0.689, 3.444, 16.444], [9.642, 1.796, 6.016], [0.574, 0.648, 8.516], [2.554, 7.883, 11.864], [2.388, 10.462, 11.958], [5.585, 3.667, 12.656], [8.234, 5.179, 7.63], [7.974, 9.449, 11.837], [5.866, 0.78, 7.519], [6.704, 6.005, 22.187], [4.389, 3.749, 17.377], [4.955, 7.118, 21.896], [4.523, 5.336, 15.999], [6.703, 4.632, 23.66], [8.143, 2.763, 19.921], [1.457, 3.341, 23.288], [2.737, 8.728, 18.925], [3.206, 4.632, 23.658], [8.859, 9.78, 17.675], [8.456, 8.591, 23.283], [3.292, 8.829, 16.885], [1.458, 9.846, 21.701], [0.284, 8.482, 19.528], [1.456, 10.22, 19.558], [10.203, 2.978, 20.261], [3.204, 6.005, 22.185], [3.205, 9.882, 23.659], [10.205, 0.758, 22.183], [10.205, 4.634, 23.66], [3.206, 2.191, 23.714], [6.706, 7.441, 23.712], [1.668, 7.015, 18.963], [1.457, 4.596, 21.704], [9.346, 5.641, 17.872], [10.198, 2.192, 16.094], [3.104, 5.97, 19.992], [1.338, 9.285, 16.607], [8.44, 1.936, 18.144], [8.454, 4.596, 21.705], [8.456, 3.341, 23.287], [0.479, 4.102, 17.932], [10.205, 2.193, 23.712], [3.204, 7.441, 23.71], [4.955, 1.87, 21.897], [10.205, 7.444, 23.711], [6.173, 4.375, 15.394], [8.533, 7.284, 18.881], [0.502, 7.47, 14.734], [8.454, 9.846, 21.699], [6.881, 0.918, 20.124], [10.078, 0.367, 20.109], [5.883, 6.767, 15.047], [0.2, 5.731, 19.825], [8.455, 7.121, 21.896], [7.184, 1.396, 15.968], [6.125, 3.304, 19.487], [8.864, 9.242, 19.649], [3.545, 8.25, 14.97], [2.851, 3.356, 19.45], [10.014, 8.476, 16.148], [6.705, 0.755, 22.187], [5.922, 9.664, 15.111], [6.232, 6.085, 20.083], [10.204, 9.884, 23.653], [1.456, 8.591, 23.284], [4.955, 9.843, 21.702], [1.457, 1.873, 21.896], [6.554, 7.348, 18.608], [4.748, 4.701, 19.429], [4.956, 4.594, 21.702], [6.706, 2.191, 23.713], [6.706, 9.882, 23.658], [4.956, 8.589, 23.286], [8.197, 4.453, 18.892], [8.455, 1.872, 21.896], [3.205, 0.756, 22.188], [3.252, 2.032, 17.947], [1.455, 7.121, 21.895], [5.328, 10.328, 19.434], [10.204, 6.006, 22.188], [4.956, 3.34, 23.285], [1.513, 1.043, 18.13], [1.557, 6.254, 15.53], [7.611, 5.695, 15.227], [1.038, 3.974, 19.839], [5.371, 0.719, 15.756], [6.789, 8.908, 19.836], [9.729, 10.289, 15.322], [3.414, 0.601, 19.926], [8.462, 4.534, 16.371], [8.795, 4.267, 11.586], [5.088, 8.542, 12.466], [5.213, 1.183, 17.81], [5.161, 8.257, 14.25], [6.769, 3.285, 17.254], [1.33, 0.796, 15.274], [0.434, 6.851, 17.29], [3.514, 0.32, 16.236], [2.154, 2.745, 16.295], [2.874, 6.709, 17.089], [5.456, 5.886, 17.763], [8.589, 5.788, 13.726], [8.818, 0.912, 16.633], [3.01, 5.472, 14.766]]}, "structure_after_r2SCAN": {"cell_angstrom": [10.5, 10.5, 29.0], "elements": "O O Si O O O O O O Si Si Si Si O O Si O Si O O O Si Si O O Si O O Si O O O O Si O Si Si O O Si O O O O O O O O Si O O O Si O O O O Si Si Si Si O Si Si O O O O O Si O O Hf O O Hf O Hf Hf O O O Hf Hf O O Hf O Hf O Hf O O O Hf O Hf O O O O O Hf O O O O O O O O O O O O O O O O Hf O O Hf Hf O O O Hf O O Hf Hf O O O Hf O O Hf Hf O Hf Hf Hf O Ti Ti Ti Ti O O O O O O O Ti Dy Dy O O O O O O Ti O", "tags": "11001001010010001110111011101010100111100110100101100101011000010011101021212121212121112222221211111221222211121111211111121122221122221221212211111111111111111111111", "positions_angstrom": [[1.499, 2.125, 13.314], [4.445, 8.264, 9.964], [0.344, 5.976, 6.213], [9.718, 9.804, 5.402], [7.022, 3.002, 10.048], [4.152, 6.838, 7.9], [7.251, 0.693, 5.286], [0.645, 5.388, 15.536], [0.529, 8.757, 7.52], [7.259, 0.376, 11.315], [0.458, 9.596, 8.892], [3.5, 6.407, 6.473], [5.466, 5.22, 11.774], [6.832, 5.11, 6.763], [0.654, 3.058, 7.945], [5.507, 4.121, 6.632], [6.909, 10.517, 9.761], [9.3, 8.702, 11.232], [9.128, 7.082, 11.291], [6.113, 8.684, 7.906], [8.331, 1.563, 11.674], [6.214, 4.182, 9.295], [8.418, 5.84, 12.063], [4.323, 5.068, 6.016], [0.148, 9.11, 12.048], [1.664, 9.254, 11.49], [4.989, 2.082, 14.28], [5.189, 3.599, 8.14], [0.543, 2.106, 9.246], [5.562, 2.706, 5.76], [6.835, 6.054, 11.894], [8.28, 10.356, 7.489], [8.589, 7.638, 16.193], [6.818, 10.139, 8.172], [4.544, 0.043, 5.37], [2.206, 1.748, 11.938], [5.122, 2.284, 12.663], [5.954, 0.99, 12.095], [9.581, 9.189, 9.698], [5.759, 1.071, 5.923], [3.595, 9.379, 7.52], [4.327, 6.302, 12.088], [7.472, 5.292, 9.066], [9.48, 6.137, 7.143], [3.721, 2.327, 11.894], [8.721, 3.647, 7.493], [3.735, 7.748, 5.511], [1.658, 9.18, 9.867], [0.486, 8.895, 5.886], [1.573, 2.192, 10.483], [5.314, 9.567, 17.915], [1.92, 6.02, 6.691], [4.563, 8.34, 8.324], [9.62, 2.558, 9.804], [1.916, 9.595, 5.441], [5.146, 4.873, 10.246], [0.292, 7.362, 5.317], [4.166, 7.827, 11.52], [8.462, 2.933, 10.82], [8.717, 0.44, 6.018], [3.476, 9.358, 5.892], [0.119, 4.393, 5.734], [10.071, 3.192, 6.728], [0.855, 4.089, 16.468], [9.642, 1.796, 6.016], [0.574, 0.648, 8.516], [2.627, 8.065, 11.949], [2.342, 10.623, 11.951], [5.689, 3.816, 12.561], [8.234, 5.179, 7.63], [8.002, 9.498, 11.842], [5.866, 0.78, 7.519], [6.883, 6.73, 22.184], [4.543, 4.43, 17.416], [5.134, 7.844, 21.893], [4.673, 5.989, 16.019], [6.882, 5.357, 23.656], [8.346, 3.449, 19.892], [1.636, 4.067, 23.284], [2.872, 9.416, 18.887], [3.385, 5.358, 23.654], [9.058, 10.456, 17.652], [8.634, 9.317, 23.28], [3.456, 9.476, 16.87], [1.637, 10.572, 21.697], [0.443, 9.17, 19.543], [1.621, 10.908, 19.554], [10.395, 3.67, 20.287], [3.383, 6.73, 22.181], [3.384, 10.607, 23.656], [10.384, 1.484, 22.18], [10.384, 5.36, 23.656], [3.384, 2.917, 23.71], [6.884, 8.166, 23.708], [1.822, 7.694, 18.963], [1.636, 5.321, 21.7], [9.494, 6.298, 17.8], [10.38, 2.837, 16.097], [3.282, 6.673, 19.991], [1.513, 9.92, 16.531], [8.599, 2.604, 18.119], [8.632, 5.322, 21.701], [8.634, 4.066, 23.283], [0.64, 4.766, 17.944], [10.384, 2.918, 23.708], [3.383, 8.166, 23.706], [5.134, 2.595, 21.893], [10.384, 8.169, 23.708], [6.274, 4.958, 15.38], [8.679, 7.979, 18.766], [0.664, 8.091, 14.713], [8.632, 10.571, 21.696], [7.052, 1.626, 20.122], [10.243, 1.069, 20.093], [6.045, 7.356, 15.054], [0.373, 6.43, 19.824], [8.634, 7.846, 21.892], [7.325, 2.028, 15.951], [6.31, 4.007, 19.486], [9.04, 9.936, 19.632], [3.756, 8.876, 14.963], [3.001, 4.031, 19.453], [10.167, 9.118, 16.099], [6.884, 1.481, 22.183], [6.178, 10.216, 15.087], [6.405, 6.792, 20.089], [10.383, 10.61, 23.649], [1.635, 9.317, 23.28], [5.134, 10.568, 21.699], [1.636, 2.598, 21.893], [6.699, 8.041, 18.622], [4.931, 5.397, 19.432], [5.135, 5.319, 21.698], [6.885, 2.916, 23.709], [6.885, 10.608, 23.655], [5.134, 9.314, 23.282], [8.382, 5.141, 18.89], [8.634, 2.597, 21.892], [3.384, 1.481, 22.184], [3.431, 2.694, 17.958], [1.634, 7.846, 21.891], [5.506, 11.034, 19.434], [10.383, 6.732, 22.184], [5.135, 4.066, 23.282], [1.684, 1.686, 18.086], [1.698, 6.889, 15.545], [7.756, 6.214, 15.176], [1.22, 4.675, 19.851], [5.572, 1.242, 15.752], [6.976, 9.617, 19.823], [9.887, 10.948, 15.309], [3.582, 1.299, 19.909], [8.572, 5.116, 16.376], [8.816, 4.332, 11.58], [5.17, 8.74, 12.419], [5.405, 1.872, 17.818], [5.348, 8.82, 14.221], [6.879, 3.885, 17.258], [1.509, 1.421, 15.332], [0.585, 7.543, 17.294], [3.699, 0.95, 16.296], [2.328, 3.414, 16.302], [3.028, 7.363, 17.092], [5.62, 6.573, 17.764], [8.691, 6.007, 13.654], [8.985, 1.569, 16.602], [3.149, 6.097, 14.799]]}, "notes_on_the_results": {"known_limit": "Where our DFT code holds a lanthanide's 4f shell in the core, it uses pslibrary's PAW files with an added f projector. That projector was set by agreement with VASP, so a repeat in VASP isn't wholly independent. "}, "run_times": ["melt and quench of 2 cells with the learned potential PET-MAD, 64 runs (167 atoms): 2,048 to 5,146 s each on 4 vCPUs (AMD EPYC, Intel Xeon).", "r²SCAN relaxation in our DFT code, 127 runs (167 atoms): 100 to 1,174 s each on 16 vCPUs (AMD EPYC, Intel Xeon).", "HSE06 single point in our DFT code, 4 runs (167 atoms): 507 to 1,115 s each on 16 vCPUs (AMD EPYC, Intel Xeon)."]}